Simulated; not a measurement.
{"formula": "V4W3Mo4", "space_group": "I4/mmm", "property": "Bader charges", "method": {"name": "r²SCAN, with Bader's analysis of the density", "program": "our DFT code", "known_error": "In our tests on over 100 crystals, our DFT code's and VASP's mean charges of an element differed by 0.01 e in the median, and by about 0.3 e at most, in perchlorates, where our DFT code's match a calculation with all the electrons."}, "notes": ["Sites are numbered by element in the order of the structure's list, and are given only where an element's atoms differ by 0.05 e or more.", "A Bader charge is not an oxidation state: in a salt it's usually smaller, and in an alloy it also counts how the atoms share the space.", "Our own script averages the atoms' charges, and gives any maximum of the density on a bond between two like atoms of a non-metal or metalloid to those atoms.", "Electrons between the atoms, as in an electride, count as an atom's unless the density has a maximum there.", "The values leave out spin–orbit coupling."], "structure": {"cell": {"a": 3.097, "c": 33.943}, "sites": [["V", "4e", 0, 0, 0.0914], ["V", "4e", 0, 0, 0.2721], ["W", "2a", 0, 0, 0], ["W", "4e", 0, 0, 0.3629], ["Mo", "4e", 0, 0, 0.1835], ["Mo", "4e", 0, 0, 0.453]], "relaxed_in": "r²SCAN", "starting_structure": "a calculated one from the Alexandria database"}, "values": {"mean_charges_e": {"V": 0.58, "W": -0.34, "Mo": -0.32}, "charges_of_unlike_sites_e": {"V1": 0.73, "V2": 0.43, "W1": -0.13, "W2": -0.45, "Mo1": -0.39, "Mo2": -0.26}, "mean_basin_volumes_Å3": {"V": 11.3, "W": 17.3, "Mo": 16.4}}, "ground_state": {"method": "r²SCAN", "program": "our DFT code", "energy_above_hull_meV_per_atom": 18, "magnetic_order": "none"}, "run_times": {"this_property": ["Our DFT code, r²SCAN single point with Bader charges (11 atoms, 484 k-points): 23 s on 4 vCPUs (AMD EPYC)."]}}